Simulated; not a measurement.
{"material": "amorphous Hf₇₀Ta₃₀ oxide", "nominal_atomic_percent": {"Hf": 22.22, "O": 68.25, "Ta": 9.52}, "how_its_cells_were_made": "The learned potential PET-MAD-S 1.6 cooled 6 melts of about 104 atoms (starting temperature 4400 to 4500 K) at 96 to 99 K/ps, with its pressure corrected to DFT's, to 45% of their starting temperature, and then to 300 K in a few ps. VASP, in r²SCAN+rVV10 without spin, then relaxed each glass's atoms and volume at 0 K. Springs kept the hot anions from pairing. So fast a quench leaves more disorder than a real glass has, and the composition may really crystallise or unmix.", "cell": "Number 3 of 6. One cell's values scatter about the glass's.", "atoms_in_the_cell": {"Hf": 23, "O": 71, "Ta": 10}, "structure": {"method": "A learned potential's quench, last relaxed in r²SCAN+rVV10 by our DFT code.", "cubic_cell_side_angstrom": 11.062, "positions_angstrom": {"Hf": [[8.54, 7.54, 2.87], [9.31, 10.86, 4.02], [4.87, 7.95, 9.21], [6.34, 10.64, 6.66], [1.05, 9.13, 3.93], [4.55, 2.01, 5.45], [0.55, 6.01, 2.84], [6.34, 2.25, 9.23], [2.95, 3.03, 2.93], [10.15, 2.74, 3.2], [2.86, 10.15, 7.2], [1.57, 5.81, 10.64], [9.2, 5.1, 8.56], [7.84, 6.19, 0.03], [2.53, 8.57, 0.21], [8.96, 8.6, 6.26], [4.1, 10.31, 3.44], [6.29, 9.19, 0.99], [1.42, 0.4, 1.62], [1.54, 6.55, 6.07], [9.28, 5.29, 4.88], [8.03, 2.98, 6.39], [10.14, 9.33, 0.98]], "O": [[9.14, 7.53, 0.78], [7.16, 1.97, 10.95], [0.02, 10.51, 2.86], [8.01, 10.3, 0.3], [9.1, 0.58, 9.61], [3.45, 6.34, 10.2], [8.19, 6.61, 9.17], [3.24, 1.05, 6.87], [1.47, 4.76, 6.88], [4.78, 9.54, 7.36], [4.62, 1.26, 9.66], [5.05, 3.76, 9.85], [2.42, 9.61, 2.31], [0.97, 9.75, 0.33], [3.05, 0.92, 2.83], [1.0, 7.62, 9.84], [8.68, 9.52, 2.59], [10.99, 4.32, 3.98], [1.83, 6.98, 1.23], [0.97, 2.32, 2.3], [10.19, 7.48, 7.54], [0.14, 5.12, 1.06], [3.44, 6.17, 5.61], [9.59, 4.43, 6.69], [1.6, 8.27, 7.14], [9.28, 5.71, 2.86], [4.51, 8.67, 0.34], [7.04, 4.85, 6.17], [10.72, 2.34, 9.49], [5.48, 5.88, 4.39], [7.77, 3.49, 8.39], [9.83, 9.08, 9.95], [6.33, 1.79, 6.55], [8.98, 4.55, 10.53], [0.0, 5.12, 9.4], [3.84, 3.44, 1.0], [3.14, 9.04, 9.24], [9.12, 1.4, 6.98], [0.57, 1.95, 7.07], [10.92, 6.54, 5.01], [4.39, 6.02, 1.83], [9.63, 2.81, 1.13], [0.95, 10.57, 8.26], [8.44, 1.12, 2.63], [10.42, 9.43, 5.13], [7.44, 9.01, 7.57], [6.53, 9.02, 9.93], [4.4, 3.76, 6.64], [2.49, 9.92, 5.17], [6.68, 4.73, 0.94], [2.69, 2.97, 8.65], [10.37, 1.35, 4.51], [5.92, 6.52, 10.41], [10.79, 7.96, 2.64], [6.86, 7.47, 1.8], [2.43, 5.01, 3.18], [1.66, 3.75, 10.78], [2.34, 1.09, 11.05], [8.32, 7.21, 4.93], [4.77, 2.88, 3.74], [9.69, 10.04, 7.75], [10.37, 0.39, 0.75], [5.17, 6.66, 7.66], [4.41, 8.3, 3.56], [5.09, 0.05, 5.05], [5.6, 10.52, 2.21], [1.96, 7.3, 4.03], [6.9, 0.27, 8.52], [2.55, 2.73, 5.01], [8.55, 3.4, 4.45], [7.88, 10.22, 5.36]], "Ta": [[3.88, 6.52, 3.59], [8.12, 9.95, 9.24], [5.24, 5.42, 6.27], [8.62, 1.13, 0.76], [10.43, 0.9, 8.17], [2.08, 2.97, 6.88], [0.18, 8.72, 8.54], [5.01, 5.08, 0.3], [3.36, 2.47, 10.34], [10.74, 3.67, 10.83]]}}, "density": {"method": "The volume that VASP's r²SCAN+rVV10 gave after the learned potential's quench.", "known_error": "It was 4% from the measured density (root mean square) in 45 oxide glasses and dense films.", "g_per_cm3": 8.65}, "thermal_conductivity": {"method": "Calculated by the harmonic theory of Allen and Feldman, in r²SCAN+rVV10 without spin, by our plane-wave PAW DFT code. That relaxed the cell's atoms again at its volume, to 0.003 eV/Å, and found its force constants by perturbation theory, at 500 eV and Γ. They were interpolated to 4×4×4 wavevectors, with the long-ranged forces of the Born charges. A mode's diffusivity sums its couplings to the others by the heat flux, and we gave that sum's delta function a Gaussian's standard deviation of 1.1 meV, which is four spacings of the lower half of the modes. The modes have Bose–Einstein statistics, and the structure is frozen at every temperature. Anharmonicity, the long free paths of sound waves, any electrons' heat and a film's interfaces are left out.", "known_error": "It usually reads low, and it failed its check on films. For about 55 bulk oxide glasses at room temperature, it gave a median 0.8 of the measured value, and 0.65 to 1.1 for eight in ten. About a quarter of those were measured as diffusivities, which we multiplied by our own heat capacities. For 19 oxide and nitride films the median was 0.8 too, but that range was 0.5 to 1.6, and it predicted the changes between one laboratory's films no better than assuming none. In–Zn and In–Ga–Zn oxides read 0.45 to 0.75, and no oxide of Hf or Zr could be checked. Other temperatures are nearly unchecked, and the cold values can be much lower still, as Si₃N₄'s was at 100 K.", "cautions": ["Some of these results are doubtful; see the notes after them."], "at_300_k_w_per_m_k": 0.76, "along_x_y_and_z_at_300_k_w_per_m_k": [0.822, 0.738, 0.72], "by_temperature_w_per_m_k": {"100 K": 0.387, "150 K": 0.523, "200 K": 0.627, "250 K": 0.704, "300 K": 0.76, "400 K": 0.832, "500 K": 0.873, "600 K": 0.898}, "notes_on_the_results": {"cautions": ["In this cell, some interpolated modes away from Γ are imaginary, and are left out."]}}, "dielectric_response": {"method": "Perturbation theory in r²SCAN+rVV10 by our DFT code, on a shifted 2×2×2 mesh, with the ions' part from the harmonic modes at Γ. One soft mode can dominate that part in a cell.", "known_error": "These weren't themselves checked against measurements. In 356 oxide cells both constants were a median 2% above those of a method in VASP, whose static constant erred by about 25% against measured oxides. That one was 1.6 to 1.8 times too high for five of nine films with much La or Zr, and only 0.4 to 0.6 of the four highest measured constants, those of Nb₂O₅, SrTa₂O₆, LaLuO₃ and a bismuth borate.", "electronic_dielectric_constant": 4.3, "static_dielectric_constant": 19.0, "mean_born_charges_e": {"Hf": 5.01, "O": -2.48, "Ta": 6.06}}, "run_times": ["r²SCAN+rVV10 relaxation, perturbation theory with a field and Allen–Feldman sums in our DFT code (104 atoms): 820 s on 16 vCPUs (AMD EPYC)."]}